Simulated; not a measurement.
{"formula": "Ba2SrPt", "space_group": "Pnna", "property": "electric field gradients and quadrupole couplings", "method": {"name": "r²SCAN", "program": "dft", "known_error": "These runs use's own PAW data, which differ from the ground state's."}, "notes": ["The gradients are for atoms at rest. Vzz is the tensor's principal value of largest size. A coupling is the size of eQVzz/h, for the isotope's tabulated quadrupole moment Q (Stone, IAEA, INDC(NDS)-0833, 2021).", "Spin–orbit coupling is left out, which can move the gradients at and beside Pt. In our tests it moved some heavy elements' by next to nothing, and Bi's in Bi₂Se₃ by over half.", "We haven't compared a gradient at Pt with measurement, so the known error doesn't cover it."], "caution": "Some of these results are doubtful; see the notes after them.", "values": {"sites": {"Ba": {"Vzz_1e21_V_per_m2": 5.03, "asymmetry": 0.32, "isotope": "137Ba", "quadrupole_coupling_size_MHz": 28.7, "highest_NQR_line_MHz": 14.6}, "Sr": {"Vzz_1e21_V_per_m2": -5.98, "asymmetry": 0.21, "isotope": "87Sr", "quadrupole_coupling_size_MHz": 44.1, "highest_NQR_line_MHz": 7.32}, "Pt": {"Vzz_1e21_V_per_m2": 5.88, "asymmetry": 0.08, "Vzz_axis": "towards a neighbouring Ba"}}}, "structure": {"cell": {"a": 7.919, "b": 7.402, "c": 13.252}, "sites": [["Ba", "8e", 0.0765, 0.229, 0.0789], ["Sr", "4d", 0.6053, 0.25, 0.25], ["Pt", "4c", 0.25, 0, 0.9096]], "relaxed_in": "r²SCAN", "starting_structure": "a calculated one from the Alexandria database"}, "ground_state": {"method": "r²SCAN", "program": "dft", "energy_above_hull_meV_per_atom": 0, "magnetic_order": null}, "notes_on_the_results": {"notes": ["Among the atoms of Pt, Vzz lies along 2 different directions.", "By Löwdin's projections in the DFT code, Pt's d orbitals hold 9.19 electrons, and dxy + dx²−y² − (dxz + dyz)/2 − dz² is +0.01, with z along the axis of Vzz. These counts move charge from anions to cations, so they compare only between sites with like neighbours, and to about 0.03 electron. A positive imbalance makes Vzz more positive, but uneven p orbitals, which aren't counted, often outweigh it.", "The gradient at Pt is what is left of large parts that cancel.", "At Ba and Sr, a coarser mesh of k-points may change the gradient by up to a quarter, or by 0.04 × 10²¹ V/m² where it is small."]}, "run_times": {"this_property": ["r²SCAN single point with electric field gradients (16 atoms, 240 k-points): 1.8 min on 4 vCPUs (Intel Xeon).", "r²SCAN single point with electric field gradients on a coarser k-mesh as a check (16 atoms, 120 k-points): 1.9 min on 4 vCPUs (Intel Xeon).", "r²SCAN single point (16 atoms, 120 k-points): 24 s on 16 vCPUs (AMD EPYC).", "Together these used 21 vCPU-minutes."]}}